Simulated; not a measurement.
{"formula": "RhAsP", "space_group": "P2_1", "property": "band gap under pressure", "method": {"name": "r²SCAN, from cells of slightly less and more volume with the shape and atoms relaxed, at 0 K", "program": "dft", "known_error": "In our tests of r²SCAN on nine mostly stiff crystals without moments, the gap's dE/d ln V was on average 1.0 eV from the measured one and its dE/dP 7 meV per GPa, though a soft crystal's error per GPa can be many times that."}, "caution": "Some of these results are doubtful; see the notes after them.", "structure": {"cell": {"a": 5.934, "b": 5.954, "c": 6.023, "beta": 113.5}, "sites": [["Rh", "2a", 0.22, 0, 0.4701], ["Rh", "2a", 0.2364, 0.5025, 0.9526], ["As", "2a", 0.1641, 0.8805, 0.0642], ["As", "2a", 0.3391, 0.3814, 0.3849], ["P", "2a", 0.1619, 0.6327, 0.5682], ["P", "2a", 0.3443, 0.129, 0.8802]], "relaxed_in": "r²SCAN", "starting_structure": "a calculated one from the Alexandria database"}, "values": {"gap_slope_with_pressure_meV_per_GPa": 3.2, "gap_slope_with_log_volume_eV": -0.52, "least_direct_gap_slope_with_log_volume_eV": -0.36, "hydrostatic_bulk_modulus_GPa": 161}, "ground_state": {"method": "r²SCAN", "program": "dft", "energy_above_hull_meV_per_atom": 12, "band_gap_eV": 0.53, "magnetic_order": "none"}, "notes_on_the_results": {"notes": ["With 2% less and more volume (steps of 0.02 in ln V), and the shape and atoms relaxed, the pressure changes by +3.38 and −3.08 GPa, which is a bulk modulus of 161 GPa. Each 1% of volume changes a by 0.34%, b by 0.29% and c by 0.31%, and the angles too.", "The r²SCAN gap changes by +10 meV when squeezed and by −11 meV when stretched, so dE/d ln V is −0.52 eV and dE/dP is 3.2 meV per GPa.", "The least direct gap changes by +7 meV when squeezed and by −8 meV when stretched, so its dE/d ln V is −0.36 eV and its dE/dP is 2.2 meV per GPa.", "A slope of under 1 eV in the volume is within the method's error, so even its sign is unsure.", "The remaining notes are on the crystal's structure and ground state.", "Learned potentials relaxed some other structures of this formula and put them higher, and DFT didn't calculate them, so one may still be lower.", "At its size, the gap in r²SCAN is typically 20 to 40% too narrow, by our tests, and can be under half the real one."]}, "run_times": {"this_property": ["r²SCAN relaxation in a fixed cell, 7 runs (12 atoms, 192 k-points): from 18 s (3 steps) to 44 s (5 steps) on 16 vCPUs, summing to 2.8 min.", "r²SCAN single point with band energies, 3 runs (12 atoms): from 9 s (128 k-points, bands at 71 k-points) to 17 s (120 k-points, bands at 55 k-points) on 16 vCPUs, summing to 42 s.", "Together these used 55 vCPU-minutes."]}}